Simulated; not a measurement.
{"formula": "ZnAs", "space_group": "Pbca", "property": "relaxed structure and ground state", "method": {"name": "r²SCAN", "program": "ABINIT 10.8.3", "in_general": "The crystal is relaxed with density functional theory in ABINIT, a plane-wave PAW code, using r²SCAN, a meta-GGA functional, with spin. DFT starts from a learned potential's guess (PET-MAD or PET-OMat) where that lies near the starting structure, and from the starting structure too where the guess goes far. A few collinear magnetic orders are tried wherever a moment survives, and the relaxation keeps the starting symmetry unless such an order lowers it. All this is at 0 K, for perfectly ordered crystals, without zero-point energy, spin–orbit coupling, a Hubbard U or long-range dispersion forces. ABINIT's PAW files are the JTH set, which was made with PBE."}, "structure": {"cell": {"a": 5.679, "b": 7.234, "c": 7.563}, "sites": [["Zn", "8c", 0.0361, 0.1146, 0.1333], ["As", "8c", 0.1365, 0.5742, 0.899]], "relaxed_in": "r²SCAN", "starting_structure": "a measured one from the Crystallography Open Database", "before_relaxation": {"space_group": "Pbca", "cell": {"a": 5.673, "b": 7.275, "c": 7.557}, "sites": [["Zn", "8c", 0.0414, 0.1202, 0.1355], ["As", "8c", 0.1382, 0.5727, 0.8992]]}}, "values": {"volume_Å3_per_atom": 19.42, "density_g_per_cm3": 6.0, "formation_energy_eV_per_atom": -0.198, "band_gap_eV": 0.61, "least_direct_gap_eV": 1.02, "magnetic_order": "none"}, "measured": ["Measured at 300 K: a = 5.673 Å, b = 7.275 Å and c = 7.557 Å (Fischer et al., Inorganic Chemistry, 2014; COD 4340532). The relaxed volume is 0.4% smaller. In the measured cell, the relaxed fractional coordinates put every atom within 0.06 Å of its measured place. One Zn atom's nearest Zn in the measured crystal lies at 2.73 Å, and in the relaxed one those two lie 2.64 Å apart. Either the calculation or the measurement may be at fault, since published coordinates are often much less sure than the cell."], "notes_on_the_results": {"notes": ["Relaxed ZnAs: space group Pbca, 16 atoms in the primitive cell, 19.42 Å³ per atom, 6.00 g/cm³", "Neighbours: Zn has 4 As at 2.47 to 2.66 Å and 1 Zn at 2.64 Å [ZnAs₄, with angles of 89 to 132°]. As has 1 As at 2.43 Å and 4 Zn at 2.47 to 2.66 Å.", "Formation energy: −0.198 eV per atom, from hcp Zn (space group P6_3/mmc) and black As (space group Cmce, not its usual form).", "Magnetism: no moments survive from a start with parallel spins.", "Band gap (r²SCAN): 0.61 eV, indirect, from a point near k = (0.45, 0, 0) to a point near k = (0.28, 0.24, 0.12). At their nearest, the two edges' k-points lie 0.30 Å⁻¹ apart. The least direct gap is 1.02 eV, at a point near k = (0.47, 0, 0). Here k is in the reciprocal axes of the conventional cell."]}, "run_times": {"this_calculation": ["ABINIT, r²SCAN single point, 3 runs (16 atoms): from 7.5 min (72 k-points) to 8.4 min (64 k-points) on 16 vCPUs (AMD EPYC), summing to 24 min.", "The learned potential PET-OMat, finite-difference Hessian to precondition DFT's relaxation (16 atoms): 13 s on 4 vCPUs (AMD EPYC).", "ABINIT, r²SCAN relaxation (16 atoms, 36 k-points, 4 steps): 16 min on 16 vCPUs (AMD EPYC).", "ABINIT, r²SCAN single point with band energies (16 atoms, 72 k-points, bands at 193 k-points): 24 min on 16 vCPUs (AMD EPYC).", "Together these used 17 vCPU-hours."]}}